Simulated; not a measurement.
{"formula": "ScSn2", "space_group": "Cmmm", "property": "Bader charges", "method": {"name": "r²SCAN, with Bader's analysis of the density", "program": "our DFT code", "known_error": "In our tests on over 100 crystals, our DFT code's and VASP's mean charges of an element differed by 0.01 e in the median, and by about 0.3 e at most, in perchlorates, where our DFT code's match a calculation with all the electrons."}, "notes": ["Sites are numbered by element in the order of the structure's list, and are given only where an element's atoms differ by 0.05 e or more.", "A Bader charge is not an oxidation state: in a salt it's usually smaller, and in an alloy it also counts how the atoms share the space.", "Our own script averages the atoms' charges, and gives any maximum of the density on a bond between two like atoms of a non-metal or metalloid to those atoms.", "Electrons between the atoms, as in an electride, count as an atom's unless the density has a maximum there.", "The values leave out spin–orbit coupling."], "values": {"mean_charges_e": {"Sc": 1.44, "Sn": -0.72}, "charges_of_unlike_sites_e": {"Sn1": -0.54, "Sn2": -0.58, "Sn3": -0.88}, "mean_basin_volumes_Å3": {"Sc": 13.0, "Sn": 29.1}}, "structure": {"cell": {"a": 4.279, "b": 15.718, "c": 4.238}, "sites": [["Sc", "4i", 0, 0.3539, 0], ["Sn", "2a", 0, 0, 0], ["Sn", "2c", 0.5, 0, 0.5], ["Sn", "4j", 0, 0.1856, 0.5]], "relaxed_in": "r²SCAN", "starting_structure": "a calculated one from the Alexandria database"}, "ground_state": {"method": "r²SCAN", "program": "our DFT code", "energy_above_hull_meV_per_atom": 44, "magnetic_order": "none"}, "notes_on_the_results": {"notes": ["The remaining notes are on the crystal's structure and ground state.", "The crystal lies 44 meV per atom above another structure of this formula, a measured one (COD 2003934) in space group I4_1/amd."]}, "run_times": {"this_property": ["Our DFT code, r²SCAN single point with Bader charges (6 atoms, 672 k-points): 37 s on 4 vCPUs (Intel Xeon)."]}}